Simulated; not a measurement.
{"series": "CH2CCHC(CH2)O* → CH2CCHCCH2* + O*, on the clean faces of conductors", "what_changes": "the face", "about": "These values are gathered from the members' own records, and the series may have further members that aren't given here. A pair of members is compared in the methods that have both. The methods disagree on it if two put it in opposite orders, each by more than any stated margin, and it's otherwise too close to tell if one is within that margin. Signs are counted likewise. A percentage is null where the mean size is within the margin. Agreement between methods doesn't show that they're right.", "quantities": [{"quantity": "the reaction's energy, in eV", "methods_and_checks": ["Plane-wave PAW DFT. rev-vdW-DF2 made the structures and vibrations, from starts that learned potentials proposed, and r²SCAN+rVV10, optB88-vdW and RPBE are single points on those structures. optB88-vdW is close kin to rev-vdW-DF2, so their agreement shows little, and RPBE has no dispersion, so it binds large fragments too weakly. A star marks what is adsorbed. Each fragment is alone in its cell on a clean face, where a film that grows is crowded and rough. Energies are electronic, with no zero-point energy unless they say so. Against 9 binding energies of H, O and small molecules on Ru, Rh and Ir, derived from measurements, the mean absolute error was 0.33 eV (29% of the mean size) in rev-vdW-DF2, 0.49 (43%) in r²SCAN+rVV10, 0.33 (29%) in optB88-vdW and 0.29 (25%) in RPBE. In rev-vdW-DF2, all of them were too strong. RPBE's error is mostly that of NH₃ and two alkanes, which it binds too weakly or not at all. In rev-vdW-DF2, 7 differences between them of over 0.2 eV (0.61 on average) were 25% off, and 100% had the right sign. So rev-vdW-DF2 missed our pass mark (0.2 eV and 25%, with differences under 50% off and 85% right in sign). Trends between faces are barely tested. No measured case had a halogen, a precursor or a large ligand, or was on Mo or a compound."], "members": [{"member": "Mo(111)", "rev-vdW-DF2": -0.55, "r²SCAN+rVV10": -0.54, "optB88-vdW": -0.5, "RPBE": -0.46}, {"member": "NiSi(010)", "rev-vdW-DF2": -0.92, "r²SCAN+rVV10": -1.0, "optB88-vdW": -0.99, "RPBE": -0.94}, {"member": "PtSi(011)", "note": "O* moves an atom of the slab by 1.6 Å, so it doesn't simply lie on the face as that was cut.", "rev-vdW-DF2": 0.4, "r²SCAN+rVV10": 0.4, "optB88-vdW": 0.37, "RPBE": 0.57}, {"member": "η₂-CuAl(001)", "rev-vdW-DF2": -0.2, "r²SCAN+rVV10": 0.15, "optB88-vdW": -0.45, "RPBE": -0.29}], "agreement": {"margin": 0.05, "all methods but RPBE": {"on_each_member's_sign": {"agree": 3, "disagree": 1}, "on_each_pair's_order": {"agree": 5, "disagree": 0, "too_close_to_tell": 1}}, "all methods": {"on_each_member's_sign": {"agree": 3, "disagree": 1}, "on_each_pair's_order": {"agree": 5, "disagree": 0, "too_close_to_tell": 1}}, "r²SCAN+rVV10 against rev-vdW-DF2": {"on_each_member's_sign": {"agree": 3, "disagree": 1}, "on_each_pair's_order": {"agree": 6, "disagree": 0}, "mean_difference": 0.07, "mean_absolute_difference_as_percent_of_the_mean_size": 21.3, "mean_absolute_difference_in_changes_between_members_as_percent_of_their_mean_size": 30.2}, "optB88-vdW against rev-vdW-DF2": {"on_each_member's_sign": {"agree": 4, "disagree": 0}, "on_each_pair's_order": {"agree": 5, "disagree": 0, "too_close_to_tell": 1}, "mean_difference": -0.075, "mean_absolute_difference_as_percent_of_the_mean_size": 19.3, "mean_absolute_difference_in_changes_between_members_as_percent_of_their_mean_size": 21.8}, "RPBE against rev-vdW-DF2": {"on_each_member's_sign": {"agree": 4, "disagree": 0}, "on_each_pair's_order": {"agree": 6, "disagree": 0}, "mean_difference": 0.0375, "mean_absolute_difference_as_percent_of_the_mean_size": 17.9, "mean_absolute_difference_in_changes_between_members_as_percent_of_their_mean_size": 20.6}}}, {"quantity": "the barrier, as the rise from the reactants to the highest of them, the top and the products, in eV", "methods_and_checks": ["Plane-wave PAW DFT. rev-vdW-DF2 made the structures and vibrations, from starts that learned potentials proposed, and r²SCAN+rVV10, optB88-vdW and RPBE are single points on those structures. optB88-vdW is close kin to rev-vdW-DF2, so their agreement shows little, and RPBE has no dispersion, so it binds large fragments too weakly. A star marks what is adsorbed. Each fragment is alone in its cell on a clean face, where a film that grows is crowded and rough. Energies are electronic, with no zero-point energy unless they say so. Against 15 barriers of small molecules on Ru, Rh, Ir and NiAl, derived from measurements (three are those of functionals that match molecular beams, one of them RPBE), the mean absolute error was 0.41 eV (46% of the mean size) in rev-vdW-DF2, 0.50 (55%) in r²SCAN+rVV10, 0.35 (39%) in optB88-vdW and 0.16 (18%) in RPBE. On average rev-vdW-DF2 put the 7 from the gas 0.56 eV (77%) too low, the 5 splittings on the surface 0.29 eV (31%) too low and the 3 recombinations 0.28 eV (22%) too high. In rev-vdW-DF2, 29 differences between them of over 0.2 eV (0.87 on average) were 58% off, and 86% had the right sign. So rev-vdW-DF2 missed our pass mark (0.2 eV and 25%, with differences under 50% off and 85% right in sign). RPBE met it. Trends between faces are barely tested. No measured case had a halogen, a precursor or a large ligand, or was on Mo or a silicide."], "members": [{"member": "Mo(111)", "rev-vdW-DF2": 0.88, "r²SCAN+rVV10": 1.01, "optB88-vdW": 0.92, "RPBE": 0.77}, {"member": "NiSi(010)", "rev-vdW-DF2": 1.0, "r²SCAN+rVV10": 1.16, "optB88-vdW": 1.01, "RPBE": 1.03}, {"member": "PtSi(011)", "note": "O* moves an atom of the slab by 1.6 Å, so it doesn't simply lie on the face as that was cut.", "rev-vdW-DF2": 1.68, "r²SCAN+rVV10": 1.76, "optB88-vdW": 1.7, "RPBE": 1.74}, {"member": "η₂-CuAl(001)", "rev-vdW-DF2": 1.54, "r²SCAN+rVV10": 1.63, "optB88-vdW": 1.41, "RPBE": 1.68}], "agreement": {"margin": 0.05, "all methods but RPBE": {"on_each_member's_sign": {"agree": 4, "disagree": 0}, "on_each_pair's_order": {"agree": 6, "disagree": 0}}, "all methods": {"on_each_member's_sign": {"agree": 4, "disagree": 0}, "on_each_pair's_order": {"agree": 6, "disagree": 0}}, "r²SCAN+rVV10 against rev-vdW-DF2": {"on_each_member's_sign": {"agree": 4, "disagree": 0}, "on_each_pair's_order": {"agree": 6, "disagree": 0}, "mean_difference": 0.115, "mean_absolute_difference_as_percent_of_the_mean_size": 9.0, "mean_absolute_difference_in_changes_between_members_as_percent_of_their_mean_size": 9.5}, "optB88-vdW against rev-vdW-DF2": {"on_each_member's_sign": {"agree": 4, "disagree": 0}, "on_each_pair's_order": {"agree": 6, "disagree": 0}, "mean_difference": -0.015, "mean_absolute_difference_as_percent_of_the_mean_size": 3.9, "mean_absolute_difference_in_changes_between_members_as_percent_of_their_mean_size": 17.7}, "RPBE against rev-vdW-DF2": {"on_each_member's_sign": {"agree": 4, "disagree": 0}, "on_each_pair's_order": {"agree": 6, "disagree": 0}, "mean_difference": 0.03, "mean_absolute_difference_as_percent_of_the_mean_size": 6.7, "mean_absolute_difference_in_changes_between_members_as_percent_of_their_mean_size": 26.5}}}]}